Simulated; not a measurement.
{"formula": "Y2AgAu3Al4", "space_group": "P-4m2", "property": "phonon-limited electrical resistivity", "method": {"name": "Harmonic phonons and their coupling to the electrons by linear response in PBEsol, with spin–orbit coupling, and then the Boltzmann equation, whose result our own script scales to the converged plasma energy", "program": "dft", "known_error": "In our tests on 16 heavy metals it gave 0.6 to 1.3 times the measured resistivities, and typically 0.85 times."}, "notes": ["Ag and Au are ordered here on sites with like surroundings, over which a real sample may mix them at random. The resistivity is the ordered model's. Scattering by disorder is left out, and can far outweigh the phonons', so the disordered alloy's may be many times higher.", "The mesh of phonons stands for a supercell 12 Å wide. The electrons' smearing of 0.4 eV, with which the phonons were calculated, can hide a weak charge-density wave. For the sums over the Fermi surface, the phonons and their coupling were interpolated onto a much denser mesh.", "The resistivity that is given without an axis is the inverse of the conductivity's mean over directions, the mean free path is a mean too, and the plasma energy a root mean square.", "In our tests on 19 superconductors, which were without spin–orbit coupling, λ in PBEsol missed the value inferred from experiment by a factor of 1.4 on average.", "It's in PBEsol since we don't run r²SCAN's linear response with spin–orbit coupling."], "caution": "Some of these results are doubtful; see the notes after them.", "values": {"resistivity_300K_microohm_cm": 21, "resistivity_by_axis_300K_microohm_cm": {"a": 17, "c": 36}, "resistivity_rise_300K_percent_per_K": 0.36, "resistivity_77K_microohm_cm": 3.8, "resistivity_of_8nm_wire_along_best_of_three_axes_300K_microohm_cm": 28, "current_weighted_mean_free_path_300K_nm": 6.7, "drude_lifetime_300K_fs": 10, "electronic_thermal_conductivity_by_wiedemann_franz_300K_W_per_m_K": 35, "plasma_energy_eV": 4.9, "plasma_energy_by_axis_eV": {"a": 5.4, "c": 3.6}, "root_mean_square_fermi_speed_1e6_m_per_s": 0.61, "states_of_both_spins_at_fermi_level_per_eV_per_atom": 0.46, "electron_phonon_coupling_lambda": 0.41, "transport_electron_phonon_coupling": 0.43, "phonon_energy_below_which_half_of_the_transport_coupling_lies_meV": 12, "phonon_energy_below_which_half_of_the_resistivity_at_77K_lies_meV": 10}, "structure": {"cell": {"a": 4.289, "c": 10.596}, "sites": [["Y", "2g", 0, 0.5, 0.2508], ["Ag", "1a", 0, 0, 0], ["Au", "1b", 0.5, 0.5, 0], ["Au", "2g", 0, 0.5, 0.6336], ["Al", "1c", 0.5, 0.5, 0.5], ["Al", "1d", 0, 0, 0.5], ["Al", "2g", 0, 0.5, 0.8659]], "relaxed_in": "r²SCAN", "starting_structure": "a calculated one from the Alexandria database"}, "ground_state": {"method": "r²SCAN", "program": "dft", "energy_above_hull_meV_per_atom": 0, "magnetic_order": "none"}, "notes_on_the_results": {"notes": ["The values aren't for the structure given, but for the one to which it relaxes again in PBEsol without spin–orbit coupling, where its volume is 1.7% smaller.", "In μΩ cm, the resistivity is 1207 times the transport coupling, λ_tr, over the square of the plasma energy in eV, times 0.96 for how fully 300 K excites the phonons, and times 0.98 for the rest: the current favours the states that scatter least, and the bands change within kT of the Fermi level. The rise with temperature and the value at 77 K are by Ziman's formula, which at 77 K lay 10 to 80% above the full Boltzmann equation in our tests.", "The wire is a square one along a, the best of three directions at right angles, whose walls scatter every electron diffusely. Wires in other directions may differ: in our two tests on cubic metals, they gave up to 7% more in NiAl, and about twice as much in ReO₃.", "The mean free path isn't scaled to the converged plasma energy, and its convergence with the mesh for the Fermi surface wasn't checked. With an eighth of the points on the mesh for the Fermi surface, the resistivity comes out within 1%, and the wire's differs by under 1%. The full mesh's density of states is within 3% of the converged one. The phonons' own mesh wasn't refined. At q = (0, 0, 0.5), q = (0.5, 0, 0.5) and q = (0.5, 0.5, 0.5) in the reciprocal axes of the cell that is given, where a distortion would double the primitive cell, the phonons are merely interpolated, so an instability there could be missed."]}, "run_times": {"this_property": ["PBEsol single point, 2 runs (10 atoms): 10 s (64 k-points) and 29 s (432 k-points) on 4 vCPUs (Intel Xeon).", "PBEsol relaxation (10 atoms, 196 k-points, 6 steps): 20 s on 4 vCPUs (Intel Xeon).", "PBEsol+SOC DFPT electron–phonon coupling with its ground state, Boltzmann resistivity and Eliashberg equations (10 atoms, 216 k-points, 8-point q-mesh, 4,096-point fine k- and q-mesh): 2.3 h on 60 vCPUs (Intel Xeon).", "Together these used 138 vCPU-hours."]}}